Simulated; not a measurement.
{"material": "amorphous SiO₂/largely crystalline HfO₂ with an oxide layer of 75% Eu and 25% La", "family": "dipole layers between amorphous silica and largely crystalline hafnia", "design": {"dopant": "Eu", "codopant": "La", "share": 25}, "added_cations_1e14_per_cm2": {"Eu": 5.44, "La": 1.81}, "method": "Learned potentials made this structure. NEP89 quenched the two films, and PET-MAD relaxed them, and then, with every mass set to 25 u, melted the middle of the stack at 5000 K, held it at 3200 K for 4.5 ps, cooled it to 1400 K in 9 ps and then to 100 K, and relaxed it. r²SCAN in VASP at 420 eV (PAW, Γ point, dipole correction) then relaxed it for up to 12 steps, towards 0.12 eV/Å. Atoms tagged 0 stayed where the potentials put them, and those tagged 2 moved as one body. A threshold shift is the vacuum step of a blank, which is the same stack with a layer of HfO₂, less this stack's. The learned potential is poor for open 4f shells, so it melted Y in place of Eu, and only the DFT relaxation tells the two apart. There Eu is trivalent, with its 4f electrons held in the core, so their levels are left out of the gap. Our DFT code has no PAW file of Eu, Gd or Yb with 4f in the core, so VASP calculated these cells. The undoped ones are our DFT code's.", "check_against_measurements": "This method missed its check: for six elements, differences between mean shifts were 0.32 V off, where 0.25 was allowed and predicting no change gives 0.44. That supports a large change's direction, and not its size. The other quantities are unchecked. No measured shift was compared for Eu.", "limits": "There is no silicon channel, gate metal or fixed charge, and the layer was put at the interface by hand. The potentials have no explicit long-range electrostatics. PET-MAD's energies favour large dipoles more than r²SCAN's do, so it probably exaggerates differences between layers. The slab's free faces can set its gap. The melt's height is fixed by an assumed volume for each oxide, which the added thickness mostly repeats.", "note": "This is one small glass. Its step scatters from glass to glass by 0.6 to 1.2 V, depending on the layer, so only the mean of many is a prediction. A state's shares are of its weight inside VASP's PAW spheres, and another division would give other shares.", "zero_of_the_shifts": "The blank only adds HfO₂ to HfO₂, which should shift nothing, yet its vacuum step lies 0.26 ± 0.05 V from that of the stack with no layer, for an unknown cause. So the zero of these shifts is unsure by about that much, and those from the blank were mostly more negative than the measured ones.", "threshold_shift_of_all_cells_V": {"mean": -0.453, "standard_error": 0.068, "cells": 128, "mean_from_the_stack_with_no_layer": -0.188}, "r2SCAN": {"vacuum_step_hafnia_less_silica_eV": -1.664, "slab_gap_eV": 4.293, "highest_filled_state_shares": {"O": 0.93, "Si": 0.0, "Hf": 0.0, "Eu": 0.05, "La": 0.01}, "lowest_empty_state_shares": {"O": 0.12, "Si": 0.0, "Hf": 0.86, "Eu": 0.01, "La": 0.0}, "threshold_shift_V": -0.335, "largest_force_left_eV_per_angstrom": 0.477, "dopants": {"Eu": {"effective_coordination_number": 5.16, "oxygen_bond_angstrom": 2.299, "share_of_its_oxygens_on_Si": 0.46, "share_of_its_oxygens_on_Hf": 0.58}, "La": {"effective_coordination_number": 6.77, "oxygen_bond_angstrom": 2.516, "share_of_its_oxygens_on_Si": 0.73, "share_of_its_oxygens_on_Hf": 0.6}}, "Si_O_Si_bridges": 41, "oxygens_on_one_Si": 15, "O_O_bonds": 0}, "HSE06_on_that_structure": {"slab_gap_eV": 5.387}, "structure_from_the_learned_potentials": {"cell_angstrom": [10.5, 10.5, 29.0], "elements": "O O O O Si O O Si O O O Si O O Si O O Si O O O O O O O O O O Si O Si O Si O O Si O Si O O O O Si O Si O O Si O O Si Si Si O O Si O O O O O Si Si O Si Si O Si Si Si O O O O O O O O O O O Hf Hf O Hf Hf O O O O O O O O O O O O O Hf O Hf O Hf O O O Hf O O O O Hf O O O O O Hf O Hf O Hf Hf Hf Hf Hf Hf Hf Hf O O O Hf Hf O O Hf O O O Hf O Hf O O Eu O La Eu O Eu La Eu O O O O Eu O O Eu O O", "tags": "10111101010011110011001101001001100010001001010101010111000000010100100111211111222121211122212122222212121112221111221211211111212212222222111211111111111111111111", "positions_angstrom": [[1.436, 2.022, 9.896], [8.316, 8.392, 5.435], [3.595, 3.536, 11.331], [1.057, 9.925, 9.706], [1.944, 3.123, 11.057], [8.198, 7.389, 12.148], [6.318, 6.711, 5.257], [7.884, 3.8, 11.371], [1.421, 1.264, 5.511], [6.506, 0.546, 10.199], [6.534, 1.057, 5.936], [5.37, 5.598, 5.948], [5.242, 8.724, 10.093], [4.462, 4.85, 9.274], [8.218, 2.642, 15.66], [1.099, 4.473, 10.93], [9.181, 1.003, 5.577], [1.27, 0.757, 8.808], [7.779, 2.214, 11.827], [10.38, 10.116, 14.661], [0.269, 9.429, 5.712], [5.67, 9.144, 5.744], [4.017, 7.004, 16.386], [3.402, 7.252, 9.379], [2.613, 5.385, 7.552], [8.801, 4.489, 12.492], [7.86, 4.992, 8.113], [8.038, 2.604, 7.294], [4.719, 4.669, 10.841], [3.978, 0.631, 5.712], [2.709, 4.539, 6.168], [9.195, 6.251, 9.978], [4.116, 7.758, 10.869], [3.137, 3.019, 6.465], [5.168, 0.045, 8.009], [8.206, 8.943, 8.336], [2.609, 8.367, 11.36], [0.126, 0.5, 6.094], [1.202, 4.577, 5.575], [2.591, 0.856, 7.881], [3.881, 0.376, 10.52], [9.595, 8.329, 7.757], [6.825, 8.054, 6.018], [4.397, 6.17, 11.51], [2.78, 1.459, 6.38], [6.295, 4.277, 11.176], [8.992, 4.563, 5.773], [8.947, 7.634, 10.777], [10.44, 6.802, 5.783], [5.818, 0.407, 12.746], [10.389, 5.257, 6.256], [1.199, 9.051, 11.04], [3.793, 6.082, 8.392], [7.863, 8.728, 16.583], [8.854, 3.746, 10.017], [7.023, 0.766, 11.72], [3.939, 5.173, 5.28], [8.042, 10.459, 7.77], [7.034, 8.044, 7.647], [0.086, 0.824, 7.707], [4.993, 6.322, 7.349], [9.786, 8.22, 6.142], [7.77, 4.099, 6.763], [8.259, 8.808, 9.92], [9.235, 4.966, 8.982], [5.12, 10.322, 9.651], [6.305, 4.276, 6.105], [5.329, 0.082, 6.386], [0.943, 9.143, 13.978], [7.97, 1.132, 6.658], [10.423, 5.112, 7.89], [0.039, 7.932, 11.087], [4.07, 3.333, 19.792], [9.892, 3.681, 20.115], [5.765, 7.064, 23.689], [9.925, 6.931, 20.007], [5.164, 4.309, 17.515], [2.631, 5.534, 18.371], [4.644, 10.431, 20.128], [8.406, 3.674, 16.92], [8.527, 1.812, 21.927], [1.807, 8.809, 23.315], [4.394, 0.06, 22.216], [1.69, 2.367, 12.535], [9.641, 3.562, 22.216], [0.823, 5.519, 19.593], [5.805, 5.307, 21.733], [3.65, 1.546, 17.528], [7.97, 1.081, 15.991], [7.384, 10.284, 18.887], [8.206, 7.058, 23.741], [2.955, 0.06, 23.74], [3.278, 5.31, 21.928], [7.265, 7.273, 19.588], [0.514, 7.062, 23.687], [1.914, 3.55, 16.13], [5.765, 3.56, 23.691], [0.557, 8.808, 21.73], [2.955, 3.56, 23.743], [1.806, 5.31, 23.315], [8.206, 0.059, 23.74], [7.059, 8.809, 23.317], [0.81, 7.568, 13.73], [1.807, 1.808, 23.316], [4.594, 7.049, 19.944], [0.555, 5.31, 21.729], [9.835, 0.052, 20.121], [0.831, 9.175, 19.506], [6.114, 7.021, 14.57], [3.278, 1.811, 21.927], [8.529, 8.809, 21.926], [8.526, 5.311, 21.925], [5.989, 8.004, 16.338], [10.358, 5.37, 17.802], [5.067, 9.639, 15.447], [1.8, 0.523, 19.684], [8.206, 3.561, 23.743], [5.805, 1.802, 21.733], [3.425, 10.433, 16.11], [0.555, 1.801, 21.731], [3.297, 3.791, 17.725], [6.84, 6.294, 17.234], [7.058, 1.808, 23.317], [8.671, 10.4, 17.444], [3.57, 1.399, 19.498], [3.387, 7.528, 18.259], [0.17, 1.877, 19.686], [2.665, 3.358, 14.24], [4.392, 3.561, 22.22], [6.197, 8.951, 19.701], [2.955, 7.06, 23.741], [5.806, 8.808, 21.733], [1.832, 7.443, 19.627], [9.644, 0.061, 22.214], [7.058, 5.31, 23.318], [3.278, 8.81, 21.926], [0.515, 3.562, 23.685], [4.393, 7.062, 22.216], [5.765, 0.061, 23.689], [0.514, 0.06, 23.687], [4.223, 4.495, 14.555], [10.486, 3.472, 17.014], [2.486, 9.313, 14.555], [9.643, 7.061, 22.214], [9.835, 2.738, 15.123], [4.642, 8.393, 12.497], [0.102, 5.709, 12.409], [8.212, 10.308, 12.317], [9.891, 1.334, 13.161], [3.693, 0.042, 12.669], [10.009, 1.603, 17.786], [6.718, 8.652, 13.13], [3.378, 6.798, 14.078], [8.82, 7.081, 18.032], [1.732, 5.025, 13.672], [1.468, 3.189, 18.703], [1.043, 9.974, 12.416], [7.132, 3.228, 14.67], [6.142, 4.864, 15.599], [3.248, 1.359, 14.648], [10.086, 8.963, 17.982], [5.977, 5.48, 19.335], [5.114, 8.71, 18.05], [2.47, 9.266, 17.67]]}, "structure_after_r2SCAN": {"cell_angstrom": [10.5, 10.5, 29.0], "elements": "O O O O Si O O Si O O O Si O O Si O O Si O O O O O O O O O O Si O Si O Si O O Si O Si O O O O Si O Si O O Si O O Si Si Si O O Si O O O O O Si Si O Si Si O Si Si Si O O O O O O O O O O O Hf Hf O Hf Hf O O O O O O O O O O O O O Hf O Hf O Hf O O O Hf O O O O Hf O O O O O Hf O Hf O Hf Hf Hf Hf Hf Hf Hf Hf O O O Hf Hf O O Hf O O O Hf O Hf O O Eu O La Eu O Eu La Eu O O O O Eu O O Eu O O", "tags": "10111101010011110011001101001001100010001001010101010111000000010100100111211111222121211122212122222212121112221111221211211111212212222222111211111111111111111111", "positions_angstrom": [[1.422, 2.047, 9.827], [8.316, 8.392, 5.435], [3.592, 3.504, 11.31], [1.079, 9.964, 9.765], [1.946, 3.119, 10.972], [8.37, 7.406, 12.198], [6.318, 6.711, 5.257], [7.888, 3.774, 11.315], [1.421, 1.264, 5.511], [6.555, 0.533, 10.127], [6.534, 1.057, 5.936], [5.37, 5.598, 5.948], [5.27, 8.718, 9.998], [4.45, 4.829, 9.25], [8.431, 2.603, 15.359], [1.133, 4.481, 10.823], [9.181, 1.003, 5.577], [1.27, 0.757, 8.808], [7.862, 2.184, 11.731], [10.46, 9.98, 14.81], [0.269, 9.429, 5.712], [5.67, 9.144, 5.744], [4.177, 6.821, 16.176], [3.414, 7.243, 9.397], [2.613, 5.385, 7.552], [8.749, 4.519, 12.432], [7.86, 4.992, 8.113], [8.038, 2.604, 7.294], [4.727, 4.628, 10.808], [3.978, 0.631, 5.712], [2.709, 4.539, 6.168], [9.175, 6.238, 9.982], [4.194, 7.756, 10.849], [3.137, 3.019, 6.465], [5.168, 0.045, 8.009], [8.206, 8.943, 8.336], [2.68, 8.407, 11.373], [0.126, 0.5, 6.094], [1.202, 4.577, 5.575], [2.591, 0.856, 7.881], [3.922, 0.404, 10.472], [9.595, 8.329, 7.757], [6.825, 8.054, 6.018], [4.418, 6.131, 11.472], [2.78, 1.459, 6.38], [6.29, 4.208, 11.121], [8.992, 4.563, 5.773], [9.002, 7.633, 10.766], [10.44, 6.802, 5.783], [5.946, 0.39, 12.681], [10.389, 5.257, 6.256], [1.237, 9.028, 11.051], [3.793, 6.082, 8.392], [8.018, 8.542, 15.698], [8.876, 3.72, 9.979], [7.112, 0.747, 11.624], [3.939, 5.173, 5.28], [8.042, 10.459, 7.77], [7.034, 8.044, 7.647], [0.086, 0.824, 7.707], [4.993, 6.322, 7.349], [9.786, 8.22, 6.142], [7.77, 4.099, 6.763], [8.277, 8.786, 9.919], [9.235, 4.966, 8.982], [5.15, 10.322, 9.617], [6.305, 4.276, 6.105], [5.329, 0.082, 6.386], [0.998, 9.028, 14.022], [7.97, 1.132, 6.658], [10.423, 5.112, 7.89], [0.121, 7.882, 11.001], [4.361, 3.17, 19.507], [10.116, 3.436, 19.728], [6.044, 6.844, 23.298], [10.134, 6.692, 19.652], [5.351, 4.119, 17.175], [2.873, 5.327, 18.136], [4.962, 10.289, 19.743], [8.591, 3.476, 16.719], [8.806, 1.593, 21.536], [2.086, 8.59, 22.925], [4.673, -0.159, 21.825], [1.664, 2.308, 12.41], [9.92, 3.343, 21.825], [1.062, 5.311, 19.256], [6.085, 5.087, 21.342], [3.896, 1.396, 17.293], [8.294, 0.984, 15.386], [7.803, 9.786, 18.125], [8.486, 6.839, 23.351], [3.234, -0.16, 23.349], [3.558, 5.091, 21.537], [7.503, 7.118, 19.217], [0.793, 6.842, 23.297], [2.108, 3.408, 15.927], [6.044, 3.34, 23.3], [0.836, 8.589, 21.34], [3.234, 3.34, 23.353], [2.086, 5.09, 22.925], [8.485, -0.16, 23.349], [7.338, 8.589, 22.926], [0.794, 7.476, 13.763], [2.087, 1.588, 22.925], [4.82, 6.818, 19.633], [0.835, 5.091, 21.338], [10.091, -0.203, 19.758], [1.074, 8.997, 19.073], [6.042, 6.855, 14.317], [3.557, 1.592, 21.536], [8.808, 8.59, 21.536], [8.806, 5.091, 21.535], [6.124, 7.824, 16.072], [10.628, 5.179, 17.461], [5.2, 9.523, 15.202], [2.035, 0.341, 19.336], [8.485, 3.342, 23.352], [6.084, 1.582, 21.343], [3.598, 10.312, 15.958], [0.834, 1.582, 21.341], [3.506, 3.594, 17.454], [7.033, 6.178, 16.882], [7.337, 1.589, 22.927], [9.068, 10.072, 16.589], [3.798, 1.242, 19.257], [3.602, 7.313, 18.044], [0.37, 1.616, 19.299], [2.727, 3.264, 14.011], [4.672, 3.342, 21.829], [6.53, 8.816, 19.3], [3.234, 6.84, 23.35], [6.085, 8.588, 21.342], [2.004, 7.243, 19.297], [9.923, -0.159, 21.824], [7.337, 5.09, 22.927], [3.557, 8.59, 21.535], [0.794, 3.342, 23.294], [4.672, 6.842, 21.826], [6.044, -0.158, 23.298], [0.793, -0.159, 23.297], [4.312, 4.348, 14.224], [10.707, 3.284, 16.761], [2.551, 9.195, 14.518], [9.923, 6.841, 21.823], [10.061, 2.799, 14.839], [4.771, 8.35, 12.396], [0.096, 5.684, 12.367], [8.336, 10.298, 12.172], [9.934, 1.249, 13.046], [3.779, -0.025, 12.626], [10.298, 1.341, 17.366], [6.879, 8.705, 13.212], [3.475, 6.683, 13.914], [9.089, 6.887, 17.637], [1.791, 4.946, 13.594], [1.72, 2.98, 18.452], [1.008, 9.867, 12.48], [7.355, 3.141, 14.346], [6.244, 4.744, 15.224], [3.296, 1.252, 14.531], [10.378, 8.738, 17.486], [6.245, 5.224, 18.991], [5.314, 8.517, 17.78], [2.685, 9.098, 17.492]]}, "run_times": ["melt and quench of 2 cells with the learned potential PET-MAD, 64 runs (164 atoms): 1,841 to 7,386 s each on 4 vCPUs (AMD EPYC, Intel Xeon).", "r²SCAN relaxation in VASP, 128 runs (164 atoms): 1,684 to 7,032 s each on 16 vCPUs (AMD EPYC, Intel Xeon).", "HSE06 single point in VASP, 4 runs (164 atoms): 1,469 to 5,395 s each on 16 vCPUs (AMD EPYC, Intel Xeon)."]}